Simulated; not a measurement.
{"series": "Core levels of the products of the adsorption of AcOH on bare oxides", "what_changes": "the oxide", "about": "These values are gathered from the members' own records, and the series may have further members that aren't given here. A pair of members is compared in the methods that have both. The methods disagree on it if two put it in opposite orders, each by more than any stated margin, and it's otherwise too close to tell if one is within that margin. Signs are counted likewise. A percentage is null where the mean size is within the margin. Agreement between methods doesn't show that they're right.", "quantities": [{"quantity": "O 1s binding energy from the clean face's vacuum level, in eV", "methods_and_checks": ["Plane-wave PAW DFT in VASP 6.6.1, as the difference of total energies with and without a core hole, corrected on a surface for the hole's periodic images. Each functional takes the same structure, which r²SCAN+rVV10 in our DFT code relaxed, mostly from a learned potential's proposal. Each element's binding energies are tied to one measured line, so the functionals' agreement on their size shows little, and it's their changes between members that test them. The runs have a frozen core, and on our test molecules r²SCAN's 2p shifts of Al, Si, P and S were on average 6 to 7% larger than all-electron PySCF's, by up to 0.6 eV, and some metals' were off by as large a share or more. A small shift whose initial- and final-state parts nearly cancel can be off by a larger one. A member with unlike atoms of an element gives the sort that its note names. Unless the quantity names an element, that atom can be of another element from one member to the next, as the one that binds comes first. Outside metals each face has its own zero, its vacuum level, so a change of binding energy between faces includes that of their potentials, and spectra wouldn't show it as it stands. Members can differ in their site and coverage, and their own records have the known errors."], "members": [{"member": "bare MgO(100)", "note": "1s of O in C2H3O2, bonded to C, and to Mg of the surface", "r²SCAN": 536.05, "HSE06": 535.97, "PBEsol": 536.14}, {"member": "bare α-Al₂O₃(0001)", "note": "1s of O in C2H3O2, bonded to C, and to Al of the surface", "r²SCAN": 537.59, "HSE06": 537.54, "PBEsol": 537.63}, {"member": "bare wurtzite ZnO(10-10)", "note": "1s of O in C2H3O2, bonded to C, and to Zn of the surface", "r²SCAN": 537.0, "HSE06": 536.96, "PBEsol": 537.05}, {"member": "bare β-Ga₂O₃(010)", "note": "1s of O in C2H3O2, bonded to C, and to Ga of the surface; its sort is unchecked against measurements", "r²SCAN": 538.56, "HSE06": 538.55, "PBEsol": 538.57}, {"member": "bare bixbyite Y₂O₃(111)", "note": "1s of O in C2H3O2, bonded to C, and to 2 Y of the surface; its sort is unchecked against measurements", "r²SCAN": 536.79, "HSE06": 536.76, "PBEsol": 536.82}, {"member": "bare monoclinic ZrO₂(-111)", "note": "1s of O in C2H3O2, bonded to C, and to Zr of the surface; its sort is unchecked against measurements", "r²SCAN": 537.12, "HSE06": 537.11, "PBEsol": 537.16}, {"member": "bare bixbyite In₂O₃(111)", "note": "1s of O in C2H3O2, bonded to C, and to In of the surface", "r²SCAN": 537.06, "HSE06": 537.01, "PBEsol": 537.04}, {"member": "bare rutile SnO₂(110)", "note": "1s of O in C2H3O2, bonded to C, and to Sn of the surface; its sort is unchecked against measurements", "r²SCAN": 538.6, "HSE06": 538.63, "PBEsol": 538.47}, {"member": "bare hexagonal La₂O₃(0001)", "note": "1s of O in C2H3O2, bonded to C, and to 2 La of the surface; its own record has a doubt; its sort is unchecked against measurements. Its energy was slow to settle, as La₂O₃'s is without a hole too.", "r²SCAN": 536.31, "HSE06": 536.31, "PBEsol": 536.35}, {"member": "bare monoclinic HfO₂(-111)", "note": "1s of O in C2H3O2, bonded to C, and to Hf of the surface; its sort is unchecked against measurements", "r²SCAN": 537.28, "HSE06": 537.25, "PBEsol": 537.33}], "agreement": {"margin": 0.1, "all methods": {"on_each_member's_sign": {"agree": 10, "disagree": 0}, "on_each_pair's_order": {"agree": 42, "disagree": 0, "too_close_to_tell": 3}}, "HSE06 against r²SCAN": {"on_each_member's_sign": {"agree": 10, "disagree": 0}, "on_each_pair's_order": {"agree": 42, "disagree": 0, "too_close_to_tell": 3}, "mean_difference": -0.027, "mean_absolute_difference_as_percent_of_the_mean_size": 0.0, "mean_absolute_difference_in_changes_between_members_as_percent_of_their_mean_size": 3.7}, "PBEsol against r²SCAN": {"on_each_member's_sign": {"agree": 10, "disagree": 0}, "on_each_pair's_order": {"agree": 42, "disagree": 0, "too_close_to_tell": 3}, "mean_absolute_difference_as_percent_of_the_mean_size": 0.0, "mean_absolute_difference_in_changes_between_members_as_percent_of_their_mean_size": 6.2}}}, {"quantity": "shift from free AcOH's O bonded to C, in eV", "methods_and_checks": ["Plane-wave PAW DFT in VASP 6.6.1, as the difference of total energies with and without a core hole, corrected on a surface for the hole's periodic images. Each functional takes the same structure, which r²SCAN+rVV10 in our DFT code relaxed, mostly from a learned potential's proposal. Each element's binding energies are tied to one measured line, so the functionals' agreement on their size shows little, and it's their changes between members that test them. The runs have a frozen core, and on our test molecules r²SCAN's 2p shifts of Al, Si, P and S were on average 6 to 7% larger than all-electron PySCF's, by up to 0.6 eV, and some metals' were off by as large a share or more. A small shift whose initial- and final-state parts nearly cancel can be off by a larger one. A member with unlike atoms of an element gives the sort that its note names. Unless the quantity names an element, that atom can be of another element from one member to the next, as the one that binds comes first. Outside metals each face has its own zero, its vacuum level, so a change of binding energy between faces includes that of their potentials, and spectra wouldn't show it as it stands. Members can differ in their site and coverage, and their own records have the known errors."], "members": [{"member": "bare MgO(100)", "note": "1s of O in C2H3O2, bonded to C, and to Mg of the surface; counted from free AcOH's O bonded to C", "r²SCAN": -2.14, "HSE06": -2.23, "PBEsol": -2.12}, {"member": "bare α-Al₂O₃(0001)", "note": "1s of O in C2H3O2, bonded to C, and to Al of the surface; counted from free AcOH's O bonded to C", "r²SCAN": -0.6, "HSE06": -0.65, "PBEsol": -0.63}, {"member": "bare wurtzite ZnO(10-10)", "note": "1s of O in C2H3O2, bonded to C, and to Zn of the surface; counted from free AcOH's O bonded to C", "r²SCAN": -1.19, "PBEsol": -1.21}, {"member": "bare β-Ga₂O₃(010)", "note": "1s of O in C2H3O2, bonded to C, and to Ga of the surface; counted from free AcOH's O bonded to C; its sort is unchecked against measurements", "r²SCAN": 0.38, "HSE06": 0.35, "PBEsol": 0.31}, {"member": "bare bixbyite Y₂O₃(111)", "note": "1s of O in C2H3O2, bonded to C, and to 2 Y of the surface; counted from free AcOH's O bonded to C; its sort is unchecked against measurements", "r²SCAN": -1.4, "HSE06": -1.44, "PBEsol": -1.44}, {"member": "bare monoclinic ZrO₂(-111)", "note": "1s of O in C2H3O2, bonded to C, and to Zr of the surface; counted from free AcOH's O bonded to C; its sort is unchecked against measurements", "r²SCAN": -1.07, "HSE06": -1.09, "PBEsol": -1.1}, {"member": "bare bixbyite In₂O₃(111)", "note": "1s of O in C2H3O2, bonded to C, and to In of the surface; counted from free AcOH's O bonded to C", "r²SCAN": -1.13, "HSE06": -1.19, "PBEsol": -1.22}, {"member": "bare rutile SnO₂(110)", "note": "1s of O in C2H3O2, bonded to C, and to Sn of the surface; counted from free AcOH's O bonded to C; its sort is unchecked against measurements", "r²SCAN": 0.41, "HSE06": 0.44, "PBEsol": 0.21}, {"member": "bare hexagonal La₂O₃(0001)", "note": "1s of O in C2H3O2, bonded to C, and to 2 La of the surface; counted from free AcOH's O bonded to C; its own record has a doubt; its sort is unchecked against measurements. Its energy was slow to settle, as La₂O₃'s is without a hole too.", "r²SCAN": -1.87, "HSE06": -1.88, "PBEsol": -1.91}, {"member": "bare monoclinic HfO₂(-111)", "note": "1s of O in C2H3O2, bonded to C, and to Hf of the surface; counted from free AcOH's O bonded to C; its sort is unchecked against measurements", "r²SCAN": -0.91, "HSE06": -0.94, "PBEsol": -0.93}]}, {"quantity": "C 1s binding energy from the clean face's vacuum level, in eV", "methods_and_checks": ["Plane-wave PAW DFT in VASP 6.6.1, as the difference of total energies with and without a core hole, corrected on a surface for the hole's periodic images. Each functional takes the same structure, which r²SCAN+rVV10 in our DFT code relaxed, mostly from a learned potential's proposal. Each element's binding energies are tied to one measured line, so the functionals' agreement on their size shows little, and it's their changes between members that test them. The runs have a frozen core, and on our test molecules r²SCAN's 2p shifts of Al, Si, P and S were on average 6 to 7% larger than all-electron PySCF's, by up to 0.6 eV, and some metals' were off by as large a share or more. A small shift whose initial- and final-state parts nearly cancel can be off by a larger one. A member with unlike atoms of an element gives the sort that its note names. Unless the quantity names an element, that atom can be of another element from one member to the next, as the one that binds comes first. Outside metals each face has its own zero, its vacuum level, so a change of binding energy between faces includes that of their potentials, and spectra wouldn't show it as it stands. Members can differ in their site and coverage, and their own records have the known errors."], "members": [{"member": "bare MgO(100)", "note": "1s of C in C2H3O2, bonded to 2 O and C; its own record has a doubt. Its energy was slow to settle, probably as electrons drifted into a level that the hole pulls down, so every functional's value may include some or all of that transfer.", "r²SCAN": 292.84, "HSE06": 293.11, "PBEsol": 292.76}, {"member": "bare α-Al₂O₃(0001)", "note": "1s of C in C2H3O2, bonded to 2 O and C; its own record has a doubt. Its energy was slow to settle, probably as electrons drifted into a level that the hole pulls down, so every functional's value may include some or all of that transfer. Its values, but for PBEsol's, are from a second start, which stops sooner, with less transfer of electrons, and where a transfer is real the first may be the better.", "HSE06": 294.28, "PBEsol": 293.86}, {"member": "bare wurtzite ZnO(10-10)", "note": "1s of C in C2H3O2, bonded to 2 O and C; its own record has a doubt. Its energy was slow to settle, probably as electrons drifted into a level that the hole pulls down, so every functional's value may include some or all of that transfer.", "r²SCAN": 293.57, "HSE06": 293.94, "PBEsol": 293.45}, {"member": "bare β-Ga₂O₃(010)", "note": "1s of C in C2H3O2, bonded to 2 O and C; its own record has a doubt; its sort is unchecked against measurements. Its energy was slow to settle, probably as electrons drifted into a level that the hole pulls down, so every functional's value may include some or all of that transfer.", "HSE06": 295.5, "PBEsol": 294.91}, {"member": "bare bixbyite Y₂O₃(111)", "note": "1s of C in C2H3O2, bonded to 2 O and C; its own record has a doubt; its sort is unchecked against measurements. Its energy was slow to settle, probably as electrons drifted into a level that the hole pulls down, so every functional's value may include some or all of that transfer. Its values, but for PBEsol's, are from a second start, which stops sooner, with less transfer of electrons, and where a transfer is real the first may be the better.", "r²SCAN": 293.58, "HSE06": 293.9, "PBEsol": 293.38}, {"member": "bare monoclinic ZrO₂(-111)", "note": "1s of C in C2H3O2, bonded to 2 O and C; its own record has a doubt; its sort is unchecked against measurements. Its energy was slow to settle, probably as electrons drifted into a level that the hole pulls down, so every functional's value may include some or all of that transfer.", "r²SCAN": 293.91, "HSE06": 294.22, "PBEsol": 293.74}, {"member": "bare bixbyite In₂O₃(111)", "note": "1s of C in C2H3O2, bonded to 2 O and C; its own record has a doubt. Its energy was slow to settle, probably as electrons drifted into a level that the hole pulls down, so every functional's value may include some or all of that transfer.", "r²SCAN": 293.91, "HSE06": 294.2, "PBEsol": 293.71}, {"member": "bare rutile SnO₂(110)", "note": "1s of C in C2H3O2, bonded to 2 O and C; its own record has a doubt; its sort is unchecked against measurements. Its energy was slow to settle, probably as electrons drifted into a level that the hole pulls down, so every functional's value may include some or all of that transfer.", "HSE06": 295.65, "PBEsol": 294.94}, {"member": "bare hexagonal La₂O₃(0001)", "note": "1s of C in C2H3O2, bonded to 2 O and C, and to La of the surface; its own record has a doubt; its sort is unchecked against measurements. Its energy was slow to settle, as La₂O₃'s is without a hole too.", "r²SCAN": 293.18, "HSE06": 293.48, "PBEsol": 293.11}, {"member": "bare monoclinic HfO₂(-111)", "note": "1s of C in C2H3O2, bonded to 2 O and C; its own record has a doubt; its sort is unchecked against measurements. Its energy was slow to settle, probably as electrons drifted into a level that the hole pulls down, so every functional's value may include some or all of that transfer.", "r²SCAN": 293.99, "HSE06": 294.3, "PBEsol": 293.83}]}, {"quantity": "shift from free AcOH's C bonded to 2 O and C, in eV", "methods_and_checks": ["Plane-wave PAW DFT in VASP 6.6.1, as the difference of total energies with and without a core hole, corrected on a surface for the hole's periodic images. Each functional takes the same structure, which r²SCAN+rVV10 in our DFT code relaxed, mostly from a learned potential's proposal. Each element's binding energies are tied to one measured line, so the functionals' agreement on their size shows little, and it's their changes between members that test them. The runs have a frozen core, and on our test molecules r²SCAN's 2p shifts of Al, Si, P and S were on average 6 to 7% larger than all-electron PySCF's, by up to 0.6 eV, and some metals' were off by as large a share or more. A small shift whose initial- and final-state parts nearly cancel can be off by a larger one. A member with unlike atoms of an element gives the sort that its note names. Unless the quantity names an element, that atom can be of another element from one member to the next, as the one that binds comes first. Outside metals each face has its own zero, its vacuum level, so a change of binding energy between faces includes that of their potentials, and spectra wouldn't show it as it stands. Members can differ in their site and coverage, and their own records have the known errors."], "members": [{"member": "bare MgO(100)", "note": "1s of C in C2H3O2, bonded to 2 O and C; counted from free AcOH's C bonded to 2 O and C; its own record has a doubt. Its energy was slow to settle, probably as electrons drifted into a level that the hole pulls down, so every functional's value may include some or all of that transfer.", "r²SCAN": -2.41, "HSE06": -2.36, "PBEsol": -2.4}, {"member": "bare α-Al₂O₃(0001)", "note": "1s of C in C2H3O2, bonded to 2 O and C; counted from free AcOH's C bonded to 2 O and C; its own record has a doubt. Its energy was slow to settle, probably as electrons drifted into a level that the hole pulls down, so every functional's value may include some or all of that transfer. Its values, but for PBEsol's, are from a second start, which stops sooner, with less transfer of electrons, and where a transfer is real the first may be the better.", "HSE06": -1.19, "PBEsol": -1.31}, {"member": "bare wurtzite ZnO(10-10)", "note": "1s of C in C2H3O2, bonded to 2 O and C; counted from free AcOH's C bonded to 2 O and C; its own record has a doubt. Its energy was slow to settle, probably as electrons drifted into a level that the hole pulls down, so every functional's value may include some or all of that transfer.", "r²SCAN": -1.68, "HSE06": -1.54, "PBEsol": -1.71}, {"member": "bare β-Ga₂O₃(010)", "note": "1s of C in C2H3O2, bonded to 2 O and C; counted from free AcOH's C bonded to 2 O and C; its own record has a doubt; its sort is unchecked against measurements. Its energy was slow to settle, probably as electrons drifted into a level that the hole pulls down, so every functional's value may include some or all of that transfer.", "HSE06": 0.03, "PBEsol": -0.25}, {"member": "bare bixbyite Y₂O₃(111)", "note": "1s of C in C2H3O2, bonded to 2 O and C; counted from free AcOH's C bonded to 2 O and C; its own record has a doubt; its sort is unchecked against measurements. Its energy was slow to settle, probably as electrons drifted into a level that the hole pulls down, so every functional's value may include some or all of that transfer. Its values, but for PBEsol's, are from a second start, which stops sooner, with less transfer of electrons, and where a transfer is real the first may be the better.", "r²SCAN": -1.68, "HSE06": -1.58, "PBEsol": -1.79}, {"member": "bare monoclinic ZrO₂(-111)", "note": "1s of C in C2H3O2, bonded to 2 O and C; counted from free AcOH's C bonded to 2 O and C; its own record has a doubt; its sort is unchecked against measurements. Its energy was slow to settle, probably as electrons drifted into a level that the hole pulls down, so every functional's value may include some or all of that transfer.", "r²SCAN": -1.35, "HSE06": -1.26, "PBEsol": -1.42}, {"member": "bare bixbyite In₂O₃(111)", "note": "1s of C in C2H3O2, bonded to 2 O and C; counted from free AcOH's C bonded to 2 O and C; its own record has a doubt. Its energy was slow to settle, probably as electrons drifted into a level that the hole pulls down, so every functional's value may include some or all of that transfer.", "r²SCAN": -1.35, "HSE06": -1.27, "PBEsol": -1.45}, {"member": "bare rutile SnO₂(110)", "note": "1s of C in C2H3O2, bonded to 2 O and C; counted from free AcOH's C bonded to 2 O and C; its own record has a doubt; its sort is unchecked against measurements. Its energy was slow to settle, probably as electrons drifted into a level that the hole pulls down, so every functional's value may include some or all of that transfer.", "HSE06": 0.17, "PBEsol": -0.22}, {"member": "bare hexagonal La₂O₃(0001)", "note": "1s of C in C2H3O2, bonded to 2 O and C, and to La of the surface; counted from free AcOH's C bonded to 2 O and C; its own record has a doubt; its sort is unchecked against measurements. Its energy was slow to settle, as La₂O₃'s is without a hole too.", "r²SCAN": -2.08, "HSE06": -2.0, "PBEsol": -2.05}, {"member": "bare monoclinic HfO₂(-111)", "note": "1s of C in C2H3O2, bonded to 2 O and C; counted from free AcOH's C bonded to 2 O and C; its own record has a doubt; its sort is unchecked against measurements. Its energy was slow to settle, probably as electrons drifted into a level that the hole pulls down, so every functional's value may include some or all of that transfer.", "r²SCAN": -1.27, "HSE06": -1.17, "PBEsol": -1.34}]}, {"quantity": "shift from free AcOH's C bonded to 3 H and C, in eV", "methods_and_checks": ["Plane-wave PAW DFT in VASP 6.6.1, as the difference of total energies with and without a core hole, corrected on a surface for the hole's periodic images. Each functional takes the same structure, which r²SCAN+rVV10 in our DFT code relaxed, mostly from a learned potential's proposal. Each element's binding energies are tied to one measured line, so the functionals' agreement on their size shows little, and it's their changes between members that test them. The runs have a frozen core, and on our test molecules r²SCAN's 2p shifts of Al, Si, P and S were on average 6 to 7% larger than all-electron PySCF's, by up to 0.6 eV, and some metals' were off by as large a share or more. A small shift whose initial- and final-state parts nearly cancel can be off by a larger one. A member with unlike atoms of an element gives the sort that its note names. Unless the quantity names an element, that atom can be of another element from one member to the next, as the one that binds comes first. Outside metals each face has its own zero, its vacuum level, so a change of binding energy between faces includes that of their potentials, and spectra wouldn't show it as it stands. Members can differ in their site and coverage, and their own records have the known errors."], "members": [{"member": "bare MgO(100)", "note": "1s of C in C2H3O2, bonded to 3 H and C; counted from free AcOH's C bonded to 3 H and C", "r²SCAN": -1.73, "HSE06": -1.74, "PBEsol": -1.72}, {"member": "bare α-Al₂O₃(0001)", "note": "1s of C in C2H3O2, bonded to 3 H and C; counted from free AcOH's C bonded to 3 H and C", "r²SCAN": -0.91, "HSE06": -0.91, "PBEsol": -0.92}, {"member": "bare wurtzite ZnO(10-10)", "note": "1s of C in C2H3O2, bonded to 3 H and C; counted from free AcOH's C bonded to 3 H and C", "r²SCAN": -1.19, "HSE06": -1.16, "PBEsol": -1.21}, {"member": "bare β-Ga₂O₃(010)", "note": "1s of C in C2H3O2, bonded to 3 H and C; counted from free AcOH's C bonded to 3 H and C; its sort is unchecked against measurements", "HSE06": 0.04}, {"member": "bare bixbyite Y₂O₃(111)", "note": "1s of C in C2H3O2, bonded to 3 H and C; counted from free AcOH's C bonded to 3 H and C; its sort is unchecked against measurements", "r²SCAN": -1.05, "HSE06": -1.02, "PBEsol": -1.09}, {"member": "bare monoclinic ZrO₂(-111)", "note": "1s of C in C2H3O2, bonded to 3 H and C; counted from free AcOH's C bonded to 3 H and C; its sort is unchecked against measurements", "r²SCAN": -0.87, "HSE06": -0.84, "PBEsol": -0.89}, {"member": "bare bixbyite In₂O₃(111)", "note": "1s of C in C2H3O2, bonded to 3 H and C; counted from free AcOH's C bonded to 3 H and C", "r²SCAN": -0.84, "HSE06": -0.83, "PBEsol": -0.89}, {"member": "bare rutile SnO₂(110)", "note": "1s of C in C2H3O2, bonded to 3 H and C; counted from free AcOH's C bonded to 3 H and C; its sort is unchecked against measurements", "r²SCAN": -0.1, "HSE06": -0.04, "PBEsol": -0.24}, {"member": "bare hexagonal La₂O₃(0001)", "note": "1s of C in C2H3O2, bonded to 3 H and C; counted from free AcOH's C bonded to 3 H and C; its own record has a doubt; its sort is unchecked against measurements. Its energy was slow to settle, as La₂O₃'s is without a hole too.", "r²SCAN": -1.42, "HSE06": -1.37, "PBEsol": -1.49}, {"member": "bare monoclinic HfO₂(-111)", "note": "1s of C in C2H3O2, bonded to 3 H and C; counted from free AcOH's C bonded to 3 H and C; its sort is unchecked against measurements", "r²SCAN": -1.06, "HSE06": -1.05, "PBEsol": -1.08}]}, {"quantity": "shift from the substrate's own line, of a surface atom that the species has changed, in eV", "methods_and_checks": ["Plane-wave PAW DFT in VASP 6.6.1, as the difference of total energies with and without a core hole, corrected on a surface for the hole's periodic images. Each functional takes the same structure, which r²SCAN+rVV10 in our DFT code relaxed, mostly from a learned potential's proposal. Each element's binding energies are tied to one measured line, so the functionals' agreement on their size shows little, and it's their changes between members that test them. The runs have a frozen core, and on our test molecules r²SCAN's 2p shifts of Al, Si, P and S were on average 6 to 7% larger than all-electron PySCF's, by up to 0.6 eV, and some metals' were off by as large a share or more. A small shift whose initial- and final-state parts nearly cancel can be off by a larger one. A member with unlike atoms of an element gives the sort that its note names. Unless the quantity names an element, that atom can be of another element from one member to the next, as the one that binds comes first. Outside metals each face has its own zero, its vacuum level, so a change of binding energy between faces includes that of their potentials, and spectra wouldn't show it as it stands. Members can differ in their site and coverage, and their own records have the known errors."], "members": [{"member": "bare MgO(100)", "note": "2p3/2 of surface Mg bonded to 5 O, and to O of the species", "r²SCAN": 0.64, "HSE06": 0.69, "PBEsol": 0.64}, {"member": "bare α-Al₂O₃(0001)", "note": "2p3/2 of surface Al bonded to 3 O, and to O of the species", "r²SCAN": 0.1, "PBEsol": 0.2}, {"member": "bare wurtzite ZnO(10-10)", "note": "2p3/2 of surface Zn bonded to 3 O, and to O of the species; the mean of 1 at -0.02 and 1 at 0.58 in r²SCAN", "r²SCAN": 0.28, "HSE06": 0.29, "PBEsol": 0.3}, {"member": "bare β-Ga₂O₃(010)", "note": "2p3/2 of surface Ga bonded to 3 O, and to O of the species; the mean of 1 at -0.11 and 1 at 0.75 in r²SCAN; its sort is unchecked against measurements", "r²SCAN": 0.32, "HSE06": 0.31, "PBEsol": 0.35}, {"member": "bare bixbyite Y₂O₃(111)", "note": "3d5/2 of surface Y bonded to 5 O, and to O of the species; its sort is unchecked against measurements", "r²SCAN": 0.28, "HSE06": 0.29, "PBEsol": 0.27}, {"member": "bare monoclinic ZrO₂(-111)", "note": "3d5/2 of surface Zr bonded to 6 O, and to O of the species; its sort is unchecked against measurements", "r²SCAN": 0.09, "HSE06": 0.1, "PBEsol": 0.08}, {"member": "bare bixbyite In₂O₃(111)", "note": "3d5/2 of surface In bonded to 5 O, and to O of the species", "r²SCAN": 0.18, "HSE06": 0.18, "PBEsol": 0.17}, {"member": "bare rutile SnO₂(110)", "note": "3d5/2 of surface Sn bonded to 5 O, and to O of the species; its sort is unchecked against measurements", "r²SCAN": 0.31, "HSE06": 0.32, "PBEsol": 0.31}, {"member": "bare hexagonal La₂O₃(0001)", "note": "1s of surface O bonded to H and 3 La; its own record has a doubt; its sort is unchecked against measurements. Its energy was slow to settle, as La₂O₃'s is without a hole too.", "r²SCAN": 2.83, "HSE06": 2.9, "PBEsol": 2.57}, {"member": "bare monoclinic HfO₂(-111)", "note": "4f7/2 of surface Hf bonded to 6 O, and to O of the species; its sort is unchecked against measurements", "r²SCAN": -0.01, "HSE06": 0.01}]}]}